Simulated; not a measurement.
{"formula": "HfZr3C4", "space_group": "Pm-3m", "property": "Bader charges", "method": {"name": "r²SCAN, with Bader's analysis of the density", "program": "our DFT code", "known_error": "In our tests on over 100 crystals, our DFT code's and VASP's mean charges of an element differed by 0.01 e in the median, and by about 0.3 e at most, in perchlorates, where our DFT code's match a calculation with all the electrons."}, "notes": ["A Bader charge is not an oxidation state: in a salt it's usually smaller, and in an alloy it also counts how the atoms share the space.", "Our own script averages the atoms' charges, and gives any maximum of the density on a bond between two like atoms of a non-metal or metalloid to those atoms.", "Electrons between the atoms, as in an electride, count as an atom's unless the density has a maximum there.", "The values leave out spin–orbit coupling."], "values": {"mean_charges_e": {"Hf": 2.05, "Zr": 2.0, "C": -2.02}, "mean_basin_volumes_Å3": {"Hf": 11.5, "Zr": 11.4, "C": 14.4}}, "structure": {"cell": {"a": 4.694}, "sites": [["Hf", "1a", 0, 0, 0], ["Zr", "3c", 0, 0.5, 0.5], ["C", "1b", 0.5, 0.5, 0.5], ["C", "3d", 0.5, 0, 0]], "relaxed_in": "r²SCAN", "starting_structure": "a calculated one from the Alexandria database"}, "ground_state": {"method": "r²SCAN", "program": "our DFT code", "energy_above_hull_meV_per_atom": 4, "magnetic_order": "none"}, "run_times": {"this_property": ["Our DFT code, r²SCAN single point with Bader charges (8 atoms, 864 k-points): 8 s on 4 vCPUs (AMD EPYC)."]}}